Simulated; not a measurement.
{"formula": "Ba2Ir2Si2B", "space_group": "C2/m", "property": "relaxed structure and formation energy", "method": {"name": "r²SCAN", "program": "dft", "known_error": "On alloys and other crystals with few anions or none in our tests, it missed measured formation enthalpies by 0.05 eV per atom and volumes by 1.5% on average. Its competing phases and elements may have used any of our builds. Put on one zero, their energies agreed within 0.13 meV per atom in nine of ten, but about one magnetic run in fifty ended in another state."}, "notes": ["A learned potential took the relaxation's first steps, and DFT finished it. No distortion of lower symmetry was looked for, except any that an order of spins or orbitals brings, so the crystal may be unstable against one.", "The values with spin–orbit coupling rest on a further run, with no atom moved. All the others leave it out.", "The hull is built from a list of measured and predicted phases of these elements, in the same method. Most of those were relaxed by a learned potential and then loosely by DFT, which in a few left the potential's cell as it was.", "In our tests the cohesive energies of 22 transition metals missed by 0.4 eV per atom on average, and a compound carries its elements' errors in proportion.", "The states at the Fermi level are averaged over about 0.1 eV.", "Our list of phases has no other structure of this formula, so none was compared."], "structure": {"cell": {"a": 11.763, "b": 4.232, "c": 7.838, "beta": 125.04}, "sites": [["Ba", "4i", 0.4385, 0, 0.6731], ["Ir", "4i", 0.1878, 0, 0.0675], ["Si", "4i", 0.2092, 0, 0.7829], ["B", "2a", 0, 0, 0]], "relaxed_in": "r²SCAN", "before_relaxation": {"source": "a calculated one from the Alexandria database", "space_group": "C2/m", "cell": {"a": 11.847, "b": 4.257, "c": 7.862, "beta": 125.19}, "sites": [["Ba", "4i", 0.4381, 0, 0.6743], ["Ir", "4i", 0.1885, 0, 0.0693], ["Si", "4i", 0.2066, 0, 0.7797], ["B", "2a", 0, 0, 0]]}}, "values": {"formation_energy_eV_per_atom": -0.761, "energy_above_hull_meV_per_atom": 37, "cohesive_energy_eV_per_atom": 5.6, "band_gap_eV": 0.0, "states_at_fermi_level_per_eV_per_atom": 0.33, "unenhanced_sommerfeld_coefficient_mJ_per_K2_per_mol_of_atoms": 0.78, "density_g_per_cm3": 7.55, "volume_Å3_per_atom": 22.82, "magnetic_order": "none", "formation_energy_with_spin_orbit_eV_per_atom": -0.752, "band_gap_with_spin_orbit_eV": 0.0, "states_at_fermi_level_with_spin_orbit_per_eV_per_atom": 0.33, "dimensions_of_bonding": 3, "is_polar": false, "nearest_neighbours_Å": {"Ir–B": 1.95, "Ir–Si": 2.38, "Ba–B": 3.07}, "neighbours": {"Ba": "2 B at 3.07 Å, 6 Si at 3.27 to 3.88 Å, 6 Ir at 3.50 to 3.89 Å and 1 Ba at 3.74 Å", "Ir": "1 B at 1.95 Å, 3 Si (1 at 2.38 and 2 at 2.39 Å), 2 Ir at 3.08 Å and 6 Ba at 3.50 to 3.89 Å", "Si": "3 Ir (1 at 2.38 and 2 at 2.39 Å), 5 Ba (1 at 3.27, 2 at 3.49 and 2 at 3.63 Å), 2 B at 3.52 Å and 2 Si at 3.64 Å [1 more B at 3.71 Å]", "B": "2 Ir at 1.95 Å (180° apart) and 4 Ba at 3.07 Å [BIr₂Ba₄ octahedron, uneven bonds, angles 85 to 95°]"}, "lowest_mixture_of_other_formulas": [{"formula": "BaIrSi", "space_group": "Cmce", "share_of_atoms": 0.714, "formation_energy_eV_per_atom": -0.841, "structure_is_from": "Alexandria"}, {"formula": "BaB6", "space_group": "Pm-3m", "share_of_atoms": 0.167, "formation_energy_eV_per_atom": -0.503, "structure_is_from": "the Materials Project"}, {"formula": "BaIr2Si2", "space_group": "P2_1/c", "share_of_atoms": 0.119, "formation_energy_eV_per_atom": -0.958, "structure_is_from": "the Materials Project"}], "energy_above_that_mixture_meV_per_atom": 37}, "notes_on_the_results": {"notes": ["The formation energy is relative to bcc Ba, fcc Ir, diamond Si and α-rhombohedral B.", "No moments survive from a start with parallel spins."]}, "run_times": {"relaxation_and_ground_state": ["The learned potential PET-MAD, first guess at the structure, which DFT may not use (7 atoms): 12 s on 4 vCPUs (AMD EPYC).", "r²SCAN single point, 3 runs (7 atoms): from 15 s (225 k-points, light settings) to 26 s (225 k-points, spin-polarised, light settings) on 4 vCPUs (Intel Xeon), summing to 58 s.", "r²SCAN single point (7 atoms, 640 k-points): 7 s on 16 vCPUs (AMD EPYC).", "r²SCAN relaxation (7 atoms, 240 k-points, 6 steps): 9 s on 16 vCPUs (AMD EPYC).", "r²SCAN single point with band energies (7 atoms, 288 k-points, bands at 377 k-points): 8 s on 16 vCPUs (AMD EPYC).", "r²SCAN single point with density of states (7 atoms, 135 k-points, 1,080-point k-mesh for the density of states): 13 s on 16 vCPUs (AMD EPYC).", "r²SCAN+SOC single point with density of states (7 atoms, 135 k-points, 1,080-point k-mesh for the density of states): 21 s on 16 vCPUs (AMD EPYC).", "Together these used 20 vCPU-minutes."]}}